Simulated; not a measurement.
{"reaction": "SiH3I → SiH3 + I", "what": "Loss of I from iodosilane as a radical, in the gas", "about": "Each species is calculated as one uncharged molecule in vacuum, in its lowest form found, whatever its form in a real solid, liquid or vapour. Molecules are chosen to fill series, and some have never been made.", "series": ["Loss of I from MH3I as a radical, in the gas", "Loss of X from SiH3X as a radical, in the gas", "Loss of I from SiIZ3 as a radical, in the gas", "Loss of I from SiIₙH₄₋ₙ as a radical, in the gas"], "method": {"program": "The DFT code, in Gaussian basis sets, with all electrons and scalar relativity (X2C).", "structures": "Shapes, conformers and spins were searched with the learned potential OrbMol-v2. The lowest few of each spin were then relaxed in PBE0-D3(BJ), which also gave the harmonic vibrations. That used x2c-TZVPPall on C and H, and the energies' basis on other atoms.", "energies": "Single points on those structures, each with a search for lower electronic states, in x2c-TZVPPall (quadruple zeta from K on) with added diffuse functions, and with no counterpoise correction. Open shells are unrestricted, and so is a singlet where that lowers it. Each species has the spin that is lowest in ωB97M-V, which is the main method. ωB97M(2) is a double hybrid.", "CCSD(T)": "On restricted Hartree–Fock orbitals, in x2c-TZVPPall, plus MP2's change on going to x2c-QZVPPall with added diffuse functions. Hf to Hg instead have cc-pwCVTZ-PP and cc-pwCVQZ-PP, with core potentials. The valence is correlated, with any shells just under it, and the rest is frozen. It isn't extrapolated to a complete basis.", "thermal_terms": "An ideal gas at 1 bar, of rigid rotors with PBE0-D3(BJ)'s unscaled harmonic vibrations. The entropy of modes under about 100 cm⁻¹ is damped by Grimme's formula. Only one conformer counts, so entropies and free energies of floppy molecules are rough. All the methods share these terms, and the spin–orbit shift.", "charges_and_bond_orders": "Intrinsic charges and spin populations come from the DFT code's own form of intrinsic atomic orbitals, and bond orders are Wiberg–Mayer indices in similar orbitals.", "spin_orbit_coupling": "Its shift is that of self-consistent two-component PBE0, in a triple-zeta basis with spin–orbit core potentials on heavy atoms. A light degenerate radical has its first-order lowering instead, and a free F, Cl or Br atom has its hydride's shift plus that lowering (an atom's from the DFT code's built-in PBE atom)."}, "check_against_measurements": "On 36 measured main-group bond enthalpies (nearly all to H, halogens or alkyls, and none of them to Ga or In), ωB97M-V is off by a mean of 10 kJ/mol (3.1%), and passes the marks that were set beforehand. Its changes between like molecules are 18% off, and 40 of the 40 clear ones have the right sign. The other methods' mean errors are PBE0-D3(BJ) 4.7% on 39, r²SCAN-D4 5.4% on 39, ωB97M(2) 3.3%, CCSD(T) 3.3% on 38. Cases that the two ωB97M functionals were probably fitted to don't count for those.", "check_of_the_search": "Of 139 random reactions that were searched again, with 2.5 times the effort and other random starts, 0 of 263 species and 2 of 32 saddles came out over 4 kJ/mol lower. The largest fall in a barrier was 41 kJ/mol (13%). The reaction enthalpies moved by a mean of 0.1 kJ/mol (0.04%). That leaves out 1 whose repeat hadn't ended.", "products_less_reactants": {"enthalpy_at_298_K_kJ_per_mol": {"ωB97M-V": 300.9, "PBE0-D3(BJ)": 301.0, "r²SCAN-D4": 293.3, "ωB97M(2)": 308.7, "CCSD(T)": 303.2}, "agreement": "The 5 values agree on its sign. They span 15 kJ/mol, or 5% of ωB97M-V's.", "its_parts_kJ_per_mol": {"ωB97M-V electronic energy": 338.9, "spin–orbit shift": -31.8, "PBE0-D3(BJ) zero-point energy": -10.7, "heating to 298 K": 4.5}, "PBE0-D3(BJ)_entropy_at_298_K_J_per_mol_K": 127, "ωB97M-V_Gibbs_energy_at_1_bar_kJ_per_mol": {"298 K": 263, "500 K": 237, "700 K": 212}, "D3(BJ)_dispersion's_part_of_PBE0's_value_kJ_per_mol": 5.5}, "the_broken_bond_in_PBE0-D3(BJ)": {"ligand": "I", "distances_Å": {"Si–I": 2.44}, "bond_order": 1.01, "relaxed_force_constant_N_per_m": 189, "ligand's_intrinsic_charge_e": -0.18, "ligand's_Bader_charge_e": -0.62, "electronic_energy_to_part_the_unrelaxed_fragments_kJ_per_mol": 338, "their_relaxation_afterwards_kJ_per_mol": {"the rest": 0, "the ligand": 0}}, "ceilings_on_the_rate": {"method": "A rough ceiling, as no path was searched: the equilibrium constant, times the rate at which the two products would rejoin if every collision of hard spheres 5 Å across did so, and at most kT/h. A barrier to rejoining, a change of spin or the need to line up makes the real rate lower, perhaps by powers of ten. It's the forward rate alone, in the high-pressure limit, so a small molecule at a reactor's pressure can be far slower, and a surface far faster. The rates aren't checked against measurements, and an error of 10 kJ/mol changes one 8-fold at 300 °C. The methods share their entropies, whose error can be tenfold too, and isn't in the spread.", "200 °C": {"log10_of_the_rate_per_s": {"ωB97M-V": -16.7, "PBE0-D3(BJ)": -16.7, "r²SCAN-D4": -15.9, "ωB97M(2)": -17.6, "CCSD(T)": -16.9}, "spread_across_methods_in_powers_of_ten": 1.7, "in_ωB97M-V": {"set_by": "the products' parting", "ΔH_kJ_per_mol": 302, "log10_of_the_prefactor_of_exp(−ΔH/RT)_per_s": 16.6}}, "300 °C": {"log10_of_the_rate_per_s": {"ωB97M-V": -10.9, "PBE0-D3(BJ)": -10.9, "r²SCAN-D4": -10.2, "ωB97M(2)": -11.6, "CCSD(T)": -11.1}, "spread_across_methods_in_powers_of_ten": 1.4, "in_ωB97M-V": {"set_by": "the products' parting", "ΔH_kJ_per_mol": 302, "log10_of_the_prefactor_of_exp(−ΔH/RT)_per_s": 16.6}}, "400 °C": {"log10_of_the_rate_per_s": {"ωB97M-V": -6.9, "PBE0-D3(BJ)": -6.9, "r²SCAN-D4": -6.3, "ωB97M(2)": -7.5, "CCSD(T)": -7.1}, "spread_across_methods_in_powers_of_ten": 1.2, "in_ωB97M-V": {"set_by": "the products' parting", "ΔH_kJ_per_mol": 302, "log10_of_the_prefactor_of_exp(−ΔH/RT)_per_s": 16.5}}}, "species": [{"species": "SiH3I", "name": "iodosilane", "formula": "H3ISi", "spin": "singlet", "starts_relaxed": {"by the learned potential": 16, "by DFT, until clearly higher": 3}, "in_PBE0-D3(BJ)": {"bonds_to_the_centre": [{"ligand": "H", "count": 3, "distances_Å": {"Si–H": 1.48}, "bond_order": 0.94, "relaxed_force_constant_N_per_m": 289, "ligand's_intrinsic_charge_e": -0.11}, {"ligand": "I", "count": 1, "distances_Å": {"Si–I": 2.44}, "bond_order": 1.01, "relaxed_force_constant_N_per_m": 189, "ligand's_intrinsic_charge_e": -0.18}], "angles_degrees": {"H–Si–H": [110], "H–Si–I": [108]}, "centre's_charge_e": {"intrinsic": 0.5, "Bader": 2.59}, "dipole_moment_D": 1.17, "highest_filled_level_eV": -7.75, "orbital_gap_eV": 6.81, "zero_point_energy_kJ_per_mol": 66.1, "entropy_at_298_K_J_per_mol_K": 271, "strongest_harmonic_infrared_bands_[cm⁻¹,km/mol]": [[364, 26], [898, 351], [939, 84], [2236, 64], [2254, 135]], "atoms_Å": "Si 0.000 0.000 0.000; H -0.075 -1.368 -0.560; H -1.355 0.510 0.305; H 0.696 0.907 -0.940; I 1.277 -0.087 2.078"}}, {"species": "SiH3", "name": "silyl radical", "formula": "H3Si", "spin": "doublet", "⟨S²⟩_in_ωB97M-V": 0.751, "starts_relaxed": {"by the learned potential": 16, "by DFT, until clearly higher": 3}, "in_PBE0-D3(BJ)": {"bonds_to_the_centre": [{"ligand": "H", "count": 3, "distances_Å": {"Si–H": 1.485}, "bond_order": 0.98, "relaxed_force_constant_N_per_m": 282, "ligand's_intrinsic_charge_e": -0.1}], "angles_degrees": {"H–Si–H": [111]}, "centre's_charge_e": {"intrinsic": 0.3, "Bader": 2.0}, "centre's_intrinsic_spin_population": 1.01, "dipole_moment_D": 0.01, "highest_filled_level_eV": -6.4, "orbital_gap_eV": 3.84, "zero_point_energy_kJ_per_mol": 55.4, "entropy_at_298_K_J_per_mol_K": 217, "strongest_harmonic_infrared_bands_[cm⁻¹,km/mol]": [[746, 54], [925, 114], [2195, 7], [2235, 209]], "atoms_Å": "Si 0.000 0.000 0.000; H 1.078 -0.775 -0.666; H 0.330 1.447 0.047; H -0.283 -0.531 1.358"}}, {"species": "I", "name": "iodine atom", "formula": "I", "smiles": "[I]", "spin": "doublet", "⟨S²⟩_in_ωB97M-V": 0.753}], "run_times": ["search over shapes, conformers and spins, with the learned potential OrbMol-v2, 2 runs (4 to 5 atoms): 11 to 13 s each on 4 vCPUs (AMD EPYC).", "PBE0-D3(BJ) relaxations and vibrations, in the DFT code, 3 runs (1 to 5 atoms): 6 to 55 s each on 4 vCPUs (AMD EPYC).", "single points in four functionals, with PBE0's charges and bond orders, in the DFT code, 3 runs (1 to 5 atoms): 7 to 19 s each on 4 vCPUs (AMD EPYC).", "PBE0 single points without and with spin–orbit coupling, in the DFT code, 3 runs (1 to 5 atoms): 4 to 5 s each on 4 vCPUs (AMD EPYC).", "CCSD(T) in a triple-zeta basis, and MP2 in a quadruple-zeta one, in the DFT code (5 atoms): 5 s on 8 vCPUs (AMD EPYC).", "CCSD(T) in a triple-zeta basis, and MP2 in a quadruple-zeta one, in the DFT code, 2 runs (1 to 4 atoms): 4 to 5 s each on 4 vCPUs (AMD EPYC).", "PBE0-D3(BJ) single points of the two unrelaxed fragments, in the DFT code (4 atoms): 5 s on 4 vCPUs (AMD EPYC)."]}